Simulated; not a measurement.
{"formula": "SmRu4Sn6", "space_group": "I-42m", "property": "Mössbauer parameters", "of": {"nucleus": "99Ru"}, "method": {"name": "r²SCAN", "program": "our DFT code", "known_error": "In our tests its isomer shifts missed 11 measured ones by 0.06 mm/s on average, of a range of 1.9."}, "notes": ["The parameters are for atoms at rest. Velocities are for the γ ray of 89.4 keV. The coupling is eQVzz, for the excited level's tabulated quadrupole moment Q of +231 mb (Stone, IAEA, INDC(NDS)-0833, 2021).", "The isomer shift is against Ru metal, from the density at the nucleus by a straight line that is fitted to the measured shifts of 11 sites. Four of those are complex ions, which we calculated in salts of our own choice. We haven't compared this nucleus's calculated couplings with measured ones. Any hyperfine field from the 4f moments of Sm is left out.", "Spin–orbit coupling is left out, which can move the gradients at and beside Sn. In our tests it moved some heavy elements' by next to nothing, and Bi's in Bi₂Se₃ by over half.", "The remaining notes are on the crystal's structure and ground state.", "Sm is calculated as trivalent, with its 4f electrons held in the core, so their moment and levels are left out. Its PAW file is pslibrary's, regenerated with an added f projector that was set by agreement with VASP.", "The ground state's values with spin–orbit coupling are our DFT code's without it, plus the changes that VASP finds in r²SCAN, since our DFT code can't add it with our PAW files that hold 4f electrons in the core."], "values": {"sites": {"Ru": {"isomer_shift_mm_per_s": -0.5, "quadrupole_coupling_mm_per_s": 0.41, "Vzz_1e21_V_per_m2": 5.27, "asymmetry": 0.12, "Vzz_axis": "at 90° to its shortest bond (to Sn)"}}}, "structure": {"cell": {"a": 6.886, "c": 9.797}, "sites": [["Sm", "2a", 0, 0, 0], ["Ru", "8i", 0.1728, 0.1728, 0.4219], ["Sn", "4c", 0, 0.5, 0], ["Sn", "8i", 0.1759, 0.1759, 0.7053]], "relaxed_in": "r²SCAN", "starting_structure": "a calculated one from the Materials Project"}, "ground_state": {"method": "r²SCAN", "program": "our DFT code", "energy_above_hull_meV_per_atom": 0, "magnetic_order_without_4f_moments": "none"}, "notes_on_the_results": {"notes": ["By Löwdin's projections, Ru's d orbitals hold 7.60 electrons, and dxy + dx²−y² − (dxz + dyz)/2 − dz² is −0.06, with z along the axis of Vzz. These counts move charge from anions to cations, so they compare only between sites with like neighbours, and to about 0.03 electron. A positive imbalance makes Vzz more positive, but uneven p orbitals, which aren't counted, often outweigh it."]}, "run_times": {"this_property": ["Our DFT code, r²SCAN single point with electric field gradients (11 atoms, 800 k-points): 18 s on 16 vCPUs (AMD EPYC).", "Our DFT code, r²SCAN single point with electric field gradients (11 atoms, 7×7×7 k-mesh): 44 s on 4 vCPUs (AMD EPYC).", "Our DFT code, r²SCAN single point (11 atoms, 7×7×7 k-mesh): 72 s on 4 vCPUs (AMD EPYC).", "Together these used 13 vCPU-minutes."]}}